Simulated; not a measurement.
{"material": "amorphous SiO₂/largely crystalline HfO₂ with an oxide layer of 50% Bi and 50% Ge", "family": "dipole layers between amorphous silica and largely crystalline hafnia", "design": {"dopant": "Ge", "codopant": "Bi", "share": 50}, "added_cations_1e14_per_cm2": {"Bi": 3.63, "Ge": 3.63}, "method": "Learned potentials made this structure. NEP89 quenched the two films, and PET-MAD relaxed them, and then, with every mass set to 25 u, melted the middle of the stack at 5000 K, held it at 3200 K for 4.5 ps, cooled it to 1400 K in 9 ps and then to 100 K, and relaxed it. r²SCAN at 500 eV (PAW, Γ point, dipole correction) then relaxed it for up to 12 steps, towards 0.12 eV/Å. Atoms tagged 0 stayed where the potentials put them, and those tagged 2 moved as one body. The undoped stacks' and crystalline oxides' values were calculated beforehand in the DFT code, with the same PAW files. A threshold shift is the vacuum step of a blank, which is the same stack with a layer of HfO₂, less this stack's.", "check_against_measurements": "This method missed its check: for six elements, differences between mean shifts were 0.32 V off, where 0.25 was allowed and predicting no change gives 0.44. That supports a large change's direction, and not its size. The other quantities are unchecked. No measured shift was compared for Bi. No measured shift was compared for Ge.", "limits": "There is no silicon channel, gate metal or fixed charge, and the layer was put at the interface by hand. The potentials have no explicit long-range electrostatics. PET-MAD's energies favour large dipoles more than r²SCAN's do, so it probably exaggerates differences between layers. The slab's free faces can set its gap. The melt's height is fixed by an assumed volume for each oxide, which the added thickness mostly repeats.", "note": "This is one small glass. Its step scatters from glass to glass by 0.6 to 1.2 V, depending on the layer, so only the mean of many is a prediction. A state's shares are as the DFT code divides it among the atoms, and another division would give other shares.", "zero_of_the_shifts": "The blank only adds HfO₂ to HfO₂, which should shift nothing, yet its vacuum step lies 0.26 ± 0.05 V from that of the stack with no layer, for an unknown cause. So the zero of these shifts is unsure by about that much, and those from the blank were mostly more negative than the measured ones.", "threshold_shift_of_all_cells_V": {"mean": -0.493, "standard_error": 0.067, "cells": 128, "mean_from_the_stack_with_no_layer": -0.228}, "r2SCAN": {"vacuum_step_hafnia_less_silica_eV": -1.308, "slab_gap_eV": 3.578, "highest_filled_state_shares": {"O": 0.92, "Si": 0.0, "Hf": 0.05, "Bi": 0.02, "Ge": 0.0}, "lowest_empty_state_shares": {"O": 0.46, "Si": 0.01, "Hf": 0.06, "Bi": 0.45, "Ge": 0.03}, "threshold_shift_V": -0.154, "largest_force_left_eV_per_angstrom": 0.038, "dopants": {"Bi": {"effective_coordination_number": 3.32, "oxygen_bond_angstrom": 2.163, "share_of_its_oxygens_on_Si": 0.25, "share_of_its_oxygens_on_Hf": 0.5}, "Ge": {"effective_coordination_number": 3.97, "oxygen_bond_angstrom": 1.758, "share_of_its_oxygens_on_Si": 0.21, "share_of_its_oxygens_on_Hf": 0.43}}, "Si_O_Si_bridges": 44, "oxygens_on_one_Si": 8, "O_O_bonds": 0}, "structure_from_the_learned_potentials": {"cell_angstrom": [10.5, 10.5, 29.0], "elements": "O Si O O O O O O O O O O O Si Si Si O O Si Si O O O O Si Si O Si Si O Si O Si O O O O Si O Si Si O O O Si O O O O O Si O O O O O O O Si O Si O Si O O Si Si Si Si O O O Hf O O Hf Hf O O O O O O O O O O O O Hf O O O Hf O Hf O O O O O O Hf O Hf O O Hf Hf Hf O O Hf O O O Hf Hf O O O O Hf O Hf Hf O Hf O Hf O Hf O O Hf Hf O O O Hf O O O Hf O O O Bi Ge O O Ge O Ge O O Bi Ge O Bi O O Bi O O O", "tags": "0110011100010000110011011111000110010011100000101001011000011110001100111112112222211121222111121121222111221121222211221121212211222112221112121111111111111111111111", "positions_angstrom": [[9.02, 7.674, 5.888], [8.261, 8.861, 11.935], [3.188, 7.773, 10.55], [6.569, 7.898, 8.498], [5.704, 0.952, 7.54], [8.814, 7.339, 17.764], [4.558, 6.283, 12.479], [2.427, 1.804, 9.463], [7.184, 9.766, 5.95], [5.627, 4.313, 5.322], [6.888, 3.154, 7.207], [3.541, 5.366, 10.051], [9.786, 10.264, 5.848], [10.114, 6.482, 6.226], [3.222, 9.884, 6.168], [6.782, 3.162, 5.579], [8.533, 7.691, 12.997], [0.18, 8.369, 14.255], [4.653, 4.762, 6.588], [9.652, 3.538, 5.863], [5.899, 6.243, 10.285], [1.937, 9.894, 10.036], [3.261, 10.345, 7.72], [5.516, 2.573, 9.587], [4.793, 5.46, 11.122], [2.481, 6.584, 9.736], [2.267, 9.225, 12.636], [9.129, 7.859, 14.485], [9.175, 4.836, 8.485], [6.327, 1.685, 5.088], [5.993, 0.391, 6.016], [6.775, 10.181, 9.767], [2.927, 9.237, 11.141], [0.166, 2.249, 5.721], [3.303, 5.57, 6.163], [0.071, 4.829, 12.626], [5.41, 5.811, 7.554], [2.508, 6.942, 6.58], [4.374, 9.972, 11.115], [5.108, 2.536, 11.16], [7.638, 8.921, 9.148], [2.224, 7.022, 8.173], [3.272, 8.268, 6.088], [9.987, 6.098, 7.818], [8.67, 9.215, 6.379], [1.891, 0.118, 5.547], [8.39, 8.26, 10.424], [4.352, 3.371, 7.424], [6.084, 1.359, 11.721], [10.084, 5.055, 5.416], [0.534, 0.724, 6.25], [9.738, 4.472, 9.993], [1.067, 7.062, 5.869], [1.005, 1.514, 11.906], [5.398, 4.039, 11.638], [8.748, 9.251, 8.0], [8.274, 3.358, 5.007], [9.363, 3.619, 7.446], [5.638, 2.512, 8.013], [3.607, 2.193, 11.628], [5.948, 10.312, 11.186], [2.084, 6.77, 13.495], [0.461, 4.868, 11.015], [4.597, 10.316, 5.448], [0.81, 0.624, 7.88], [6.348, 6.304, 8.754], [2.11, 2.272, 11.0], [1.761, 8.301, 13.887], [2.168, 0.381, 8.77], [7.698, 5.417, 8.749], [6.721, 9.348, 12.21], [1.062, 6.269, 10.465], [0.546, 3.899, 16.887], [10.401, 6.036, 19.932], [7.518, 8.738, 20.452], [2.02, 0.802, 23.56], [1.947, 9.599, 19.733], [1.948, 7.417, 18.83], [3.769, 7.201, 23.992], [3.769, 10.008, 23.933], [7.268, 10.01, 23.94], [7.271, 1.951, 23.991], [3.77, 4.758, 23.938], [0.467, 3.518, 20.393], [7.177, 3.565, 20.368], [1.483, 9.696, 17.687], [9.01, 4.805, 21.984], [5.657, 9.556, 15.931], [9.019, 7.526, 22.177], [9.019, 0.804, 23.563], [5.518, 10.053, 21.979], [9.313, 4.556, 17.709], [2.426, 8.697, 15.326], [5.226, 10.322, 19.748], [0.078, 8.819, 20.354], [2.02, 6.052, 23.565], [8.999, 6.442, 15.243], [7.656, 6.02, 19.864], [9.009, 10.053, 21.979], [3.442, 0.975, 15.902], [7.268, 4.76, 23.946], [5.519, 4.804, 21.984], [5.521, 0.803, 23.564], [5.482, 1.199, 17.861], [5.852, 5.148, 19.851], [4.11, 6.045, 19.661], [3.77, 1.949, 23.99], [0.271, 3.389, 22.465], [1.995, 2.348, 19.494], [7.813, 5.55, 16.608], [2.017, 4.8, 21.982], [1.616, 3.788, 10.831], [3.772, 8.638, 22.462], [2.021, 2.274, 22.173], [5.52, 7.526, 22.179], [2.017, 10.049, 21.978], [2.173, 5.586, 19.901], [9.167, 4.375, 19.852], [0.268, 10.008, 23.93], [0.271, 7.201, 23.99], [1.105, 5.466, 15.689], [5.937, 1.732, 14.98], [0.27, 8.638, 22.461], [7.004, 0.874, 19.923], [7.27, 3.394, 22.468], [9.111, 0.4, 19.989], [7.271, 7.202, 23.993], [3.771, 3.389, 22.464], [0.673, 0.801, 19.956], [7.508, 8.901, 17.156], [0.272, 1.949, 23.99], [9.018, 6.055, 23.568], [5.522, 2.276, 22.179], [1.848, 4.443, 18.331], [8.984, 7.606, 19.762], [5.521, 6.054, 23.569], [9.02, 2.277, 22.177], [0.269, 4.759, 23.936], [7.486, 4.117, 15.314], [7.091, 2.361, 18.474], [3.474, 3.521, 20.314], [2.02, 7.523, 22.175], [2.79, 4.307, 13.718], [7.269, 8.643, 22.465], [8.677, 1.768, 13.985], [8.842, 9.81, 18.386], [0.519, 3.131, 14.993], [9.341, 1.641, 12.013], [5.123, 0.74, 16.165], [8.464, 9.008, 15.412], [6.419, 4.312, 18.056], [7.576, 2.376, 15.172], [4.394, 6.272, 15.289], [1.075, 4.558, 14.098], [5.819, 9.05, 18.421], [8.024, 1.836, 16.78], [0.836, 7.686, 17.042], [3.583, 5.876, 13.849], [9.022, 2.303, 19.203], [4.476, 7.83, 16.752], [6.491, 7.081, 16.777], [1.32, 2.113, 17.522], [1.461, 0.558, 16.009], [3.767, 8.916, 20.375], [3.288, 0.729, 19.467], [9.291, 10.091, 12.092]]}, "structure_after_r2SCAN": {"cell_angstrom": [10.5, 10.5, 29.0], "elements": "O Si O O O O O O O O O O O Si Si Si O O Si Si O O O O Si Si O Si Si O Si O Si O O O O Si O Si Si O O O Si O O O O O Si O O O O O O O Si O Si O Si O O Si Si Si Si O O O Hf O O Hf Hf O O O O O O O O O O O O Hf O O O Hf O Hf O O O O O O Hf O Hf O O Hf Hf Hf O O Hf O O O Hf Hf O O O O Hf O Hf Hf O Hf O Hf O Hf O O Hf Hf O O O Hf O O O Hf O O O Bi Ge O O Ge O Ge O O Bi Ge O Bi O O Bi O O O", "tags": "0110011100010000110011011111000110010011100000101001011000011110001100111112112222211121222111121121222111221121222211221121212211222112221112121111111111111111111111", "positions_angstrom": [[9.02, 7.674, 5.888], [8.295, 8.859, 11.874], [3.263, 7.795, 10.506], [6.569, 7.898, 8.498], [5.704, 0.952, 7.54], [8.957, 7.43, 17.598], [4.704, 6.312, 12.51], [2.469, 1.806, 9.431], [7.184, 9.766, 5.95], [5.627, 4.313, 5.322], [6.888, 3.154, 7.207], [3.574, 5.381, 10.093], [9.786, 10.264, 5.848], [10.114, 6.482, 6.226], [3.222, 9.884, 6.168], [6.782, 3.162, 5.579], [8.603, 7.68, 12.906], [0.329, 8.418, 14.036], [4.653, 4.762, 6.588], [9.652, 3.538, 5.863], [5.929, 6.251, 10.285], [1.951, 9.893, 10.026], [3.261, 10.345, 7.72], [5.543, 2.594, 9.585], [4.843, 5.478, 11.148], [2.526, 6.597, 9.733], [2.446, 9.29, 12.586], [9.306, 7.902, 14.336], [9.175, 4.836, 8.485], [6.327, 1.685, 5.088], [5.993, 0.391, 6.016], [6.855, 10.218, 9.741], [3.021, 9.268, 11.071], [0.166, 2.249, 5.721], [3.303, 5.57, 6.163], [0.128, 4.842, 12.573], [5.41, 5.811, 7.554], [2.508, 6.942, 6.58], [4.445, 10.025, 10.978], [5.139, 2.549, 11.158], [7.647, 8.913, 9.134], [2.224, 7.022, 8.173], [3.272, 8.268, 6.088], [9.987, 6.098, 7.818], [8.67, 9.215, 6.379], [1.891, 0.118, 5.547], [8.395, 8.22, 10.383], [4.352, 3.371, 7.424], [6.136, 1.381, 11.701], [10.084, 5.055, 5.416], [0.534, 0.724, 6.25], [9.757, 4.477, 9.978], [1.067, 7.062, 5.869], [1.036, 1.538, 11.846], [5.427, 4.044, 11.648], [8.748, 9.251, 8.0], [8.274, 3.358, 5.007], [9.363, 3.619, 7.446], [5.638, 2.512, 8.013], [3.633, 2.196, 11.609], [6.013, 10.345, 11.145], [2.228, 6.786, 13.35], [0.497, 4.887, 10.968], [4.597, 10.316, 5.448], [0.81, 0.624, 7.88], [6.348, 6.304, 8.754], [2.15, 2.297, 10.957], [1.908, 8.306, 13.76], [2.168, 0.381, 8.77], [7.698, 5.417, 8.749], [6.759, 9.356, 12.165], [1.098, 6.292, 10.442], [0.768, 3.973, 16.762], [10.694, 6.14, 19.682], [7.836, 8.886, 20.225], [2.329, 0.932, 23.341], [2.239, 9.72, 19.524], [2.276, 7.521, 18.591], [4.078, 7.331, 23.772], [4.078, 10.138, 23.713], [7.577, 10.14, 23.721], [7.58, 2.081, 23.771], [4.079, 4.889, 23.718], [0.758, 3.636, 20.174], [7.471, 3.661, 20.145], [1.739, 9.819, 17.499], [9.318, 4.935, 21.765], [5.9, 9.666, 15.756], [9.327, 7.656, 21.957], [9.328, 0.934, 23.343], [5.827, 10.183, 21.76], [9.538, 4.669, 17.534], [2.55, 8.66, 15.224], [5.518, 10.44, 19.543], [0.383, 8.924, 20.132], [2.329, 6.183, 23.345], [9.235, 6.506, 15.119], [7.929, 6.125, 19.703], [9.317, 10.184, 21.759], [3.668, 1.023, 15.68], [7.576, 4.891, 23.726], [5.827, 4.935, 21.764], [5.83, 0.934, 23.345], [5.73, 1.314, 17.658], [6.132, 5.254, 19.644], [4.411, 6.168, 19.404], [4.078, 2.079, 23.771], [0.579, 3.52, 22.245], [2.296, 2.456, 19.306], [8.01, 5.629, 16.437], [2.326, 4.931, 21.763], [1.643, 3.8, 10.75], [4.08, 8.769, 22.242], [2.329, 2.404, 21.954], [5.829, 7.656, 21.96], [2.326, 10.18, 21.758], [2.468, 5.698, 19.669], [9.45, 4.47, 19.646], [0.576, 10.138, 23.711], [0.579, 7.331, 23.771], [1.262, 5.499, 15.528], [6.126, 1.866, 14.78], [0.579, 8.768, 22.241], [7.303, 0.98, 19.696], [7.578, 3.524, 22.248], [9.406, 0.491, 19.752], [7.58, 7.332, 23.774], [4.079, 3.52, 22.245], [0.972, 0.918, 19.768], [7.752, 9.012, 16.966], [0.58, 2.08, 23.77], [9.327, 6.185, 23.348], [5.831, 2.406, 21.959], [2.136, 4.53, 18.128], [9.269, 7.699, 19.556], [5.83, 6.184, 23.349], [9.329, 2.408, 21.957], [0.577, 4.889, 23.716], [7.715, 4.212, 15.11], [7.371, 2.458, 18.25], [3.784, 3.651, 20.103], [2.328, 7.654, 21.956], [2.89, 4.311, 13.585], [7.578, 8.773, 22.245], [8.868, 1.867, 13.763], [9.157, 9.914, 18.142], [0.693, 3.116, 14.908], [9.396, 1.619, 11.79], [5.354, 0.839, 15.964], [8.676, 9.091, 15.225], [6.689, 4.413, 17.848], [7.776, 2.478, 14.957], [4.391, 6.224, 15.337], [1.181, 4.545, 13.982], [6.071, 9.136, 18.237], [8.25, 1.897, 16.544], [1.093, 7.824, 16.854], [3.68, 5.872, 13.838], [9.316, 2.398, 18.951], [4.716, 7.924, 16.652], [6.698, 7.177, 16.526], [1.593, 2.19, 17.352], [1.675, 0.695, 15.813], [4.064, 9.035, 20.163], [3.584, 0.846, 19.27], [9.334, 10.082, 11.995]]}, "run_times": ["melt and quench of 2 cells with the learned potential PET-MAD, 64 runs (166 atoms): 2,166 to 7,622 s each on 4 vCPUs (AMD EPYC, Intel Xeon).", "r²SCAN relaxation, 128 runs (166 atoms): 136 to 1,329 s each on 16 vCPUs (AMD EPYC, Intel Xeon).", "HSE06 single point, 4 runs (166 atoms): 404 to 640 s each on 16 vCPUs (AMD EPYC, Intel Xeon)."]}